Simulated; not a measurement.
{"formula": "ZnPu2F8", "space_group": "C2/m", "property": "refractive index and optical absorption", "method": {"name": "r²SCAN by independent particles, moved to HSE06's gap, without excitons, local fields, phonons or spin–orbit coupling", "program": "dft", "known_error": "We have no test on magnets, and in our tests on 54 other crystals with direct gaps over 1.2 eV, it missed the refractive index measured below the gap by 3% on average."}, "notes": ["Spin–orbit coupling, which is left out, splits a partly filled f shell, and may change the gap and this spectrum markedly.", "The onsets share the error of HSE06's gap. We have no test on such magnets, and in our tests on four magnetic dioxides of actinides HSE06 missed the measured gap by 0.3 eV on average.", "Coordinates of k are in the reciprocal axes of the conventional cell.", "The remaining notes are on the crystal's structure and ground state.", "A partly filled 5f shell has several states in r²SCAN, and a calculation can end in one that is up to 0.1 eV per atom above the lowest, with another gap and another ranking of the magnetic orders.", "r²SCAN puts the filled 5f levels of plutonium too high and the empty ones too low, so the real gap may be much wider than r²SCAN's, as it was by 1.5 to 2 eV in our tests of three dioxides.", "With spin–orbit coupling a gap in r²SCAN is usually too narrow, so it needn't be nearer the real one than the gap without.", "r²SCAN can choose the wrong magnetic order, or give one to a crystal that really has none."], "caution": "Some of these results are doubtful; see the notes after them.", "structure": {"cell": {"a": 9.868, "b": 7.33, "c": 4.695, "beta": 108.66}, "sites": [["Zn", "2a", 0, 0, 0], ["Pu", "4i", 0.3249, 0, 0.6469], ["F", "4i", 0.1206, 0, 0.7523], ["F", "4i", 0.4176, 0, 0.1988], ["F", "8j", 0.1474, 0.1874, 0.2631]], "relaxed_in": "r²SCAN", "starting_structure": "a calculated one from the Alexandria database"}, "values": {"refractive_index_at_long_wavelengths": 1.57, "electronic_permittivity": 2.46, "refractive_index_at_589_nm": 1.58, "refractive_index_at_589_nm_by_polarisation": {"nearly perpendicular to the ab plane": 1.56, "along b": 1.58, "at 5° from a": 1.6}, "birefringence_at_long_wavelengths": 0.032, "birefringence_at_589_nm": 0.032, "abbe_number": 68, "onset_of_direct_absorption_at_1_per_μm_eV": 3.83, "onset_above_band_gap_eV": 0.11, "onset_of_direct_absorption_at_10_per_μm_eV": 7.1, "direct_absorption_at_589_nm_per_μm": 0, "efficiency_of_an_ideal_solar_cell_0.5_μm_thick_by_direct_absorption_percent": 0.2}, "ground_state": {"method": "r²SCAN", "program": "dft", "energy_above_hull_meV_per_atom": 89, "magnetic_order": "antiferromagnetic"}, "notes_on_the_results": {"notes": ["Every transition is moved up by 2.70 eV, which makes the least direct gap 3.78 eV, as in HSE06. The band gap in HSE06 is 3.72 eV, and without phonons nothing is absorbed between the two.", "The transition across r²SCAN's least direct gap, at the zone-boundary point k = (1, 0, 0), is forbidden or nearly so: its Kane energy 2|p|²/m is under 0.01 eV. No transition at that point up to 3.0 eV higher has a mean Kane energy of 1 eV.", "Some polarisation reaches 1 per μm at 3.81 eV, and each has done so by 4.82 eV. But they don't all reach it at once until 6.25 eV.", "Up to 11 eV, the mean ε₂, smoothed by 0.1 eV, has peaks of 1.3 at 7.5 eV, 0.89 at 8.3 eV, 0.97 at 9.0 eV and 0.90 at 10.0 eV.", "The shift exceeds the gap that it corrects, so the strength of the absorption near the edge is uncertain. Where that absorption is strong, the index is uncertain too, even at long wavelengths. In a magnet one shift for all transitions is crude, and those within an ion's own shell, which colour many such crystals, are missing. With Pu, spin–orbit coupling could lower the edge by anything from almost nothing to about 1.2 eV, and no value from this spectrum is corrected for that. If p, d or f levels of Pu form a band edge, spin–orbit coupling mixes them, which can brighten a weak or forbidden transition, though not one that parity forbids, and can shrink the spread between polarisations. r²SCAN misplaces the f levels of Pu, so the transitions from or to them are unreliable.", "The remaining notes are on the crystal's structure and ground state.", "The ground state's moments on plutonium are the spins alone, without the orbital moments that spin–orbit coupling brings. The real moments on plutonium, and their order, may be quite different, or they may vanish."]}, "run_times": {"this_property": ["HSE06 single point with band energies, 2 runs (11 atoms, 45 k-points, bands at 5 k-points, spin-polarised): 2.6 to 4.6 min each on 16 vCPUs.", "PBEsol+U single point, 2 runs (11 atoms, 18 k-points, spin-polarised): 20 to 79 s each on 4 vCPUs (Intel Xeon).", "PBEsol+U search for the lowest filling of the orbitals (11 atoms, 18 k-points, spin-polarised, light settings): 1.9 min on 4 vCPUs (Intel Xeon).", "r²SCAN single point with independent-particle optics, 2 runs (11 atoms, 252 k-points, spin-polarised): 2.5 min (1 k-point for the optics, 39 empty bands) and 6.3 min (59 empty bands, k·p interpolation between the k-points) on 16 vCPUs (Intel Xeon).", "Together these used 4.5 vCPU-hours."]}}